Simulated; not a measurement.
{"formula": "ZnBr2", "space_group": "I4_1/acd", "property": "point defect", "of": {"defect": "Br vacancy", "site": ["Br", "32g", 0.0082, -0.0015, 0.8755]}, "method": {"name": "DD-RSH-CAM supercell at one k-point, with the atoms held where r²SCAN+rVV10 left them after a search in PBEsol, and corrected for its size", "program": "VASP 6.6.1, with our DFT code for the band gap and the permittivities, and pydefect 0.10.1 for the correction", "known_error": "Seven anion vacancies' levels were 0.2 eV from measured ones on average."}, "notes": ["Charges from +1 to −1 were calculated, in a supercell of 48 atoms whose images lie 11.2 Å apart. There, at one mean-value k-point, away from Γ, VASP relaxed nine defect structures with PBEsol, and then, with r²SCAN+rVV10, the best at each charge that the defect held. A relaxation stops, often at its first step in the second functional, once it is predicted to gain under 4 meV more in the first or 8 meV in the second, and that gain is counted. One that runs out of steps may have up to 50 meV left. The size correction (after Kumagai and Oba) uses a static permittivity of 4.9 to 5.4 by axis. Of three sites it is on the one that is lowest at a charge of +1, by 0.02 and 0.09 eV in PBEsol. Its other charges were started only there, and on another site its levels may differ.", "The remaining notes are on the crystal's structure and ground state.", "The gap of a halide in r²SCAN+rVV10 is typically 25 to 35% too narrow, by our tests."], "caution": "Some of these results are doubtful; see the notes after them.", "values": {"host_band_gap_eV": 6.15, "stable_charges": [1, -1], "transition_levels": [{"charges": "+1/-1", "above_valence_band_eV": 3.95, "below_conduction_band_eV": 2.21}]}, "structure": {"origin_choice": 2, "cell": {"a": 11.204, "c": 21.837}, "sites": [["Zn", "32g", 0.1159, 0.1244, 0.3128], ["Br", "16d", 0, 0.25, 0.0042], ["Br", "16e", 0.2429, 0, 0.25], ["Br", "32g", 0.0082, -0.0015, 0.8755]], "relaxed_in": "r²SCAN+rVV10", "starting_structure": "a measured one from the Crystallography Open Database"}, "ground_state": {"method": "r²SCAN+rVV10", "program": "our DFT code", "energy_above_hull_meV_per_atom": 0, "magnetic_order": "none"}, "notes_on_the_results": {"notes": ["VASP then ran DD-RSH-CAM on three of the defect's structures and on the perfect cell, with the atoms held. Those are the states that were stable in r²SCAN or might become so, and the hybrid hasn't tested any other charge. The valence-band top is the perfect cell's highest level, moved by r²SCAN's step from its k-point to the true top, and the gap of 6.2 eV is DD-RSH-CAM's by our DFT code. DD-RSH-CAM's share of exact exchange falls from 100% at short range to 29% at long range, which is the inverse of the crystal's electronic permittivity, and is half way between at 0.4 Å.", "As the Fermi level rises through the gap, the defect's charge goes from +1 to −1. (+1/−1) lies 3.95 eV above the valence-band top and 2.21 eV below the conduction-band bottom. It takes more than one electron at once (negative U), and there the charge 0 lies 0.23 eV higher.", "Counting from the valence-band top, the study from r²SCAN+rVV10's energies, in HSE06's gap of 4.5 eV, has (+1/−1) at 2.74 eV. That puts (+1/−1) 1.77 eV below HSE06's conduction-band bottom.", "At a charge of +1, its 2 nearest Zn (at first 2.41 Å away) move about 0.85 Å outwards. At a charge of −1, its 2 nearest Zn (at first 2.41 Å away) move about 0.65 Å inwards.", "Another form of this crystal is 1 meV per atom lower, so this one may be unstable to a distortion that this supercell can't hold."]}, "run_times": {"this_property": ["Our DFT code, r²SCAN DFPT permittivity and Born charges with their ground state (48 atoms, 2×2×2 k-mesh, further k-points of its own for the field's response): 49 s on 16 vCPUs (AMD EPYC).", "Our DFT code, RPA@r²SCAN dielectric matrix at one q-point with its ground state (48 atoms, 1 k-point, 5,718 empty bands, 100 eV screening cutoff): 32 min on 16 vCPUs (Intel Xeon).", "Our DFT code, DD-RSH-CAM single point (48 atoms, 9 k-points): 6.7 min on 32 vCPUs (Intel Xeon).", "Our DFT code, r²SCAN single point (48 atoms, 2×2×2 k-mesh): 24 s on 4 vCPUs (AMD EPYC).", "Our DFT code, r²SCAN single point (48 atoms, 32 k-points): 14 s on 16 vCPUs (AMD EPYC).", "Our DFT code, r²SCAN single point with band energies, 3 runs (48 atoms): from 7 s (2×2×2 k-mesh, bands at 3 k-points) to 24 s (2×2×2 k-mesh, bands at 20 k-points) on 16 vCPUs (AMD EPYC), summing to 40 s.", "Our DFT code, HSE06 single point (48 atoms, 9 k-points): 2.9 min on 32 vCPUs (Intel Xeon).", "Our DFT code, r²SCAN DFPT Γ-point phonons, permittivity and Born charges with their ground state (48 atoms, 2×2×2 k-mesh, further k-points of its own for the field's response): 82 s on 16 vCPUs (AMD EPYC).", "pydefect, finite-size charge corrections, 10 runs: 1 to 3 s each on 4 vCPUs (AMD EPYC), summing to 20 s.", "Its runs, timed or not, include those on the perfect crystal, and the semilocal search for the defect's structures."]}}